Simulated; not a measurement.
{"formula": "Rb2Pt(CN)4", "space_group": "Imma", "property": "surface energy and band edges", "of": {"face": "(2 1 1)", "terminations": ["Rb, with N at 0.54 Å beneath it as cut", "N, with 2 N at 0.19 Å beneath it as cut"]}, "method": {"name": "r²SCAN on a slab", "program": "dft"}, "notes": ["The cut breaks 11.6 Rb–N (2.99 to 3.38 Å) and 5.8 Rb–C (3.40 to 3.45 Å) bonds per nm², for the two new faces together.", "The slab's two sides differ, so its energy and stress are their means, and any pair of numbers is in the order of the terminations.", "The slab is bare and stoichiometric. A learned potential (PET-OMat) chose its cut.", "The values leave out spin–orbit coupling.", "The remaining notes are on the crystal's structure and ground state.", "The gap in r²SCAN is typically 20 to 30% too narrow, by our tests.", "With spin–orbit coupling a gap in r²SCAN is usually too narrow, so it needn't be nearer the real one than the gap without."], "caution": "Some of these results are doubtful; see the notes after them.", "values": {"mean_surface_energy_J_per_m2": null, "ionisation_energy_eV": null, "electron_affinity_eV": null}, "structure": {"cell": {"a": 7.435, "b": 11.167, "c": 11.184}, "sites": [["Rb", "4a", 0, 0, 0], ["Rb", "4e", 0, 0.25, 0.7221], ["Pt", "4c", 0.25, 0.25, 0.25], ["C", "8g", 0.25, 0.0727, 0.25], ["C", "8i", 0.2373, 0.25, 0.0733], ["N", "8g", 0.25, 0.5315, 0.25], ["N", "8i", 0.2206, 0.25, 0.9699]], "relaxed_in": "r²SCAN", "starting_structure": "a measured one from the Crystallography Open Database", "slab": {"atoms": 132, "thickness_A": 20.2, "surface_cell": {"a": 8.73, "b": 15.8, "gamma": 90.1}}}, "ground_state": {"method": "r²SCAN", "program": "dft", "energy_above_hull_meV_per_atom": 0, "magnetic_order": "none"}, "notes_on_the_results": {"notes": ["As cut, the slab seems to have an electric field inside, from a polar cut or from charge that passes between its sides, and it wasn't relaxed. Another termination of this face needn't have one. Such a field tilts a slab's levels, and makes its energy depend on its thickness. So its figures are unreliable, and none is given as a value."], "on_the_method": {"known_error": "None applies, since it gives no value."}}, "run_times": {"this_property": ["The learned potential PET-OMat, first guess at the structure, which DFT may not use (22 atoms): 9 s on 4 vCPUs (AMD EPYC).", "The learned potential PET-OMat, screening and relaxations of candidate slabs, 5 runs (at most 128 atoms): from 2.7 min (1 face) to 10 min (12 faces) on 16 vCPUs (AMD EPYC), summing to 29 min.", "r²SCAN single point, 16 runs: from 20 s (44 atoms, 9 k-points, cell with vacuum) to 2.9 min (66 atoms, 49 k-points, cell with vacuum) on 16 vCPUs (AMD EPYC), summing to 12 min.", "r²SCAN single point, 7 runs: from 11 s (22 atoms, 36 k-points) to 41 s (44 atoms, 4 k-points, cell with vacuum) on 4 vCPUs (AMD EPYC), summing to 2.6 min.", "r²SCAN relaxation in a fixed cell, 8 runs (cell with vacuum): from 25 s (44 atoms, 4 k-points, 5 steps) to 92 s (110 atoms, 4 k-points, 6 steps) on 16 vCPUs (AMD EPYC), summing to 6.7 min.", "r²SCAN single point with band energies, 4 runs (cell with vacuum): from 64 s (66 atoms, 9 k-points, bands at 13 k-points) to 1.9 min (110 atoms, 4 k-points, bands at 12 k-points) on 16 vCPUs (AMD EPYC), summing to 5.9 min.", "r²SCAN single point with band energies (22 atoms, 3×3×3 k-mesh, bands at 1 k-point): 10 s on 4 vCPUs (AMD EPYC).", "HSE06 single point with band energies (22 atoms, 3×3×3 k-mesh, bands at 1 k-point): 14 s on 16 vCPUs (AMD EPYC).", "HSE06 single point, 4 runs (4 k-points, cell with vacuum): from 50 s (44 atoms) to 2.8 min (66 atoms) on 16 vCPUs (AMD EPYC), summing to 7.4 min.", "Together these used 17 vCPU-hours.", "These runs were for 6 cuts of its faces together."]}}